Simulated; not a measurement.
{"formula": "WMo3Se2S6", "space_group": "P-6m2", "property": "piezoelectric response", "method": {"name": "r²SCAN+rVV10, from the Berry phases and stresses of strained cells, the Born charges and the vibrations at Γ, at 0 K, with the response to a field in r²SCAN", "program": "dft", "known_error": "In our tests of r²SCAN on three crystals like wurtzite, d₃₃ was 2 to 20% from the measured one, and a soft crystal's coefficients, or those whose electrons' and atoms' parts largely cancel, can be much further off."}, "notes": ["The coefficients are the independent ones of one domain, in Voigt's notation, with x along a and y in the plane of a and b. e is for a held strain, and d for a free crystal. Both change sign in the inverted crystal.", "The values leave out spin–orbit coupling."], "caution": "Some of these results are doubtful; see the notes after them.", "values": {"largest_longitudinal_e_C_per_m2": 0.04, "largest_longitudinal_d_pC_per_N": 0.2, "largest_shear_d_pC_per_N": 0.5, "size_of_hydrostatic_d_pC_per_N": 0.0, "largest_longitudinal_g_mV_m_per_N": 1.8, "largest_thickness_coupling_k2_percent": 0.0, "largest_shear_thickness_coupling_k2_percent": 0.0, "largest_clamped_film_e31f_C_per_m2": 0.05, "largest_harvesting_figure_GPa": 0.02, "e_C_per_m2": {"e22": 0.04}, "d_pC_per_N": {"d22": 0.2}, "elastic_constants_GPa": {"C11": 226, "C12": 56.2, "C13": 10.5, "C33": 48.7, "C44": 15.7}}, "structure": {"cell": {"a": 3.203, "c": 25.239}, "sites": [["W", "1a", 0, 0, 0], ["Mo", "1b", 0, 0, 0.5], ["Mo", "2h", "1/3", "2/3", 0.2459], ["Se", "2h", "1/3", "2/3", 0.4329], ["S", "2g", 0, 0, 0.1846], ["S", "2g", 0, 0, 0.3072], ["S", "2h", "1/3", "2/3", 0.0615]], "relaxed_in": "r²SCAN+rVV10", "starting_structure": "a calculated one from the Alexandria database"}, "ground_state": {"method": "r²SCAN+rVV10", "program": "dft", "energy_above_hull_meV_per_atom": 10, "magnetic_order": "none"}, "notes_on_the_results": {"notes": ["The longitudinal e is largest in size along the lattice's [1 −1 0], at +0.04 C/m². Of that, +0.06 comes from the electrons with the atoms held, and −0.02 from the atoms' shifts.", "A plate's most nearly longitudinal thickness vibration has a coupling k² of under 0.1%, however the plate is cut. A shear thickness vibration's k² is under 0.1% in any cut.", "In a film that its substrate holds in the plane, the transverse coefficient e₃₁,f, which is the charge on its faces for a stretch in the plane, is up to 0.05 C/m² in size, with the film's normal along the lattice's [1 −1 0]. The harvesting figure e₃₁,f²/ε is under 0.1 GPa.", "In size, the largest longitudinal d is 0.2 pC/N, along the lattice's [1 −1 0]. The largest voltage coefficient g of a plate with electrodes on its faces, which is d over the free crystal's permittivity, both along its normal, is 1.8 mV m/N, along the lattice's [1 −1 0]. The largest shear coefficient of any cut is 0.5 pC/N in size, with the field along a, and the shear in a plane that contains the field. The crystal isn't polar, so an equal pressure on all sides gives no polarisation.", "No total e here reaches 0.1 C/m², and two programs' values can differ by 0.02 C/m², so e and the figures that follow from it are rough.", "The lowest vibration at Γ, at 17 cm⁻¹, is too near zero to tell whether the crystal would distort.", "The remaining notes are on the crystal's structure and ground state.", "The crystal's relaxation began in space group P3m1 with 12 atoms in the primitive cell, and ended within 0.03 Å of the higher symmetry of space group P-6m2.", "At its size, the gap in r²SCAN+rVV10 is typically 20 to 40% too narrow, by our tests, and can be under half the real one."]}, "run_times": {"this_property": ["r²SCAN+rVV10 finite-difference Γ-point phonons with their ground state (12 atoms, 200 k-points): 1.8 min on 16 vCPUs (AMD EPYC).", "r²SCAN DFPT permittivity and Born charges with their ground state (12 atoms, 200 k-points, further k-points of its own for the field's response): 38 s on 16 vCPUs (AMD EPYC).", "r²SCAN+rVV10 single point with Berry-phase polarisation, 3 runs (12 atoms, 392 k-points): 38 to 45 s each on 4 vCPUs (AMD EPYC), summing to 2.1 min.", "r²SCAN+rVV10 single point with Berry-phase polarisation, 2 runs (12 atoms, 392 k-points): 19 to 23 s each on 16 vCPUs (AMD EPYC).", "Together these used 58 vCPU-minutes."]}}